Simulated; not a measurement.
{"formula": "Ag3Mg(AsO4)2", "space_group": "P1", "property": "Bader charges", "method": {"name": "r²SCAN, with Bader's analysis of the density", "program": "our DFT code", "known_error": "In our tests on over 100 crystals, our DFT code's and VASP's mean charges of an element differed by 0.01 e in the median, and by about 0.3 e at most, in perchlorates, where our DFT code's match a calculation with all the electrons."}, "notes": ["Sites are numbered by element in the order of the structure's list, and are given only where an element's atoms differ by 0.05 e or more.", "A Bader charge is not an oxidation state: in a salt it's usually smaller, and in an alloy it also counts how the atoms share the space.", "Our own script averages the atoms' charges, and gives any maximum of the density on a bond between two like atoms of a non-metal or metalloid to those atoms.", "The remaining notes are on the crystal's structure and ground state.", "r²SCAN can choose the wrong magnetic order, or give one to a crystal that really has none."], "caution": "The crystal's structure or ground state is in some doubt; see the notes after the results.", "values": {"mean_charges_e": {"Ag": 0.81, "Mg": 1.77, "As": 2.77, "O": -1.22}, "charges_of_unlike_sites_e": {"Ag1": 1.01, "Ag2": 0.74, "Ag3": 0.67, "O1": -1.22, "O2": -1.27, "O3": -1.12, "O4": -1.29, "O5": -1.26, "O6": -1.15, "O7": -1.28, "O8": -1.14}, "mean_basin_volumes_Å3": {"Ag": 19.9, "Mg": 5.1, "As": 7.8, "O": 15.6}}, "structure": {"cell": {"a": 5.633, "b": 5.649, "c": 6.537, "alpha": 88.43, "beta": 86.71, "gamma": 90.24}, "sites": [["Ag", "1a", 0, 0, 0], ["Ag", "1a", 0.2817, 0.2473, 0.544], ["Ag", "1a", 0.5424, 0.745, 0.81], ["Mg", "1a", 0.4688, 0.728, 0.317], ["As", "1a", -0.0038, 0.7974, 0.505], ["As", "1a", 0.5211, 0.2515, 0.0442], ["O", "1a", 0.147, 0.93, 0.292], ["O", "1a", 0.2422, 0.6538, 0.5843], ["O", "1a", 0.3397, 0.1239, 0.8721], ["O", "1a", 0.364, 0.4156, 0.2152], ["O", "1a", 0.639, 1.0033, 0.1591], ["O", "1a", 0.7337, 0.4165, 0.9244], ["O", "1a", 0.7664, 0.6322, 0.4446], ["O", "1a", 0.9035, 1.0019, 0.6764]], "relaxed_in": "r²SCAN", "starting_structure": "a calculated one from the Materials Project"}, "ground_state": {"method": "r²SCAN", "program": "our DFT code", "energy_above_hull_meV_per_atom": 112, "magnetic_order": "ferromagnetic", "kind_of_order_is_decided_in_this_method": false}, "notes_on_the_results": {"notes": ["The remaining notes are on the crystal's structure and ground state.", "The crystal's relaxation moved far from the starting structure.", "Learned potentials relaxed some other structures of this formula and put them higher, and DFT didn't calculate them, so one may still be lower.", "The magnetic order is undecided, since the lowest states are too close to rank with confidence.", "The gap depends on the order: in r²SCAN and on the same k-points, another state, with opposed spins and no net moment, has a gap that is 0.08 eV wider.", "Without a U, the gap in r²SCAN of a compound with moments on an open d shell can be several times too narrow."]}, "run_times": {"this_property": ["Our DFT code, r²SCAN single point with Bader charges (14 atoms, 192 k-points, spin-polarised): 80 s on 16 vCPUs (AMD EPYC)."]}}